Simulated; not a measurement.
{"formula": "LiTa3O8", "space_group": "C2/c", "property": "lattice thermal conductivity", "of": {"temperature_K": 300}, "method": {"name": "the phonons' Boltzmann equation with three-phonon, four-phonon and isotope scattering, and wave-like tunnelling between branches, on forces from r²SCAN", "program": "The DFT code, phono3py 4.13 and FourPhonon 1.3, with our own scripts for the force constants", "known_error": "In our test of r²SCAN near 300 K on 44 crystals that are bonded in three dimensions, it lay typically 13% above single crystals' measured values and 50% above polycrystals', and one in ten was off by a factor of 2."}, "notes": ["The conductivity is a mean over directions, for the perfect lattice as it is at 0 K, whether or not that survives to this temperature.", "The force constants were fitted to the forces in 70 randomly displaced supercells, with Born charges found by perturbation theory with r²SCAN.", "The strongest bonds set the cubic forces' share, which says little of a loosely held atom.", "The carriers' medians are weighted by the heat that each mode carries, and that of the free path needn't be the product of the other two. These medians follow whichever modes still carry the heat, so more scattering can raise them.", "Branches are counted from the lowest at each wavevector.", "The phonons' mesh has 270 wavevectors, and a listed mode's share of the heat is that of all its equivalent wavevectors together. The modes nearest Γ also stand for the longer waves that the mesh misses, so their shares, and those of the lowest frequencies, depend on the mesh.", "Tunnelling between branches is in the conductivity, and is left out of the shares of the heat and of the medians. Tunnelling isn't calculated again for any figure in grains, with one isotope or without four-phonon scattering.", "The grains' walls are taken to scatter every phonon.", "Wavevectors q are in the reciprocal axes of the conventional cell.", "The values leave out spin–orbit coupling.", "The remaining notes are on the crystal's structure and ground state.", "In a wide-gap oxide of Ti, V, Nb, Ta, Mo or W, the gap in r²SCAN is typically 0 to 15% below the measured edge of absorption, by our tests."], "caution": "The crystal's structure or ground state is in some doubt; see the notes after the results.", "structure": {"cell": {"a": 9.429, "b": 11.566, "c": 5.045, "beta": 90.94}, "sites": [["Li", "4e", 0, 0.1572, 0.25], ["Ta", "4e", 0, 0.6692, 0.25], ["Ta", "8f", 0.2406, 0.0868, 0.7463], ["O", "8f", 0.1166, 0.3219, 0.0754], ["O", "8f", 0.1167, 0.1969, 0.6048], ["O", "8f", 0.1325, 0.4365, 0.5817], ["O", "8f", 0.1461, 0.0491, 0.064]], "relaxed_in": "r²SCAN", "starting_structure": "a measured one from the Crystallography Open Database"}, "values": {"conductivity_W_per_m_K": 3.4, "conductivity_by_axis_W_per_m_K": {"a": 2.9, "b": 2.9, "c": 4.3}, "isotopically_pure_conductivity_W_per_m_K": 3.4, "conductivity_in_100_nm_grains_W_per_m_K": 2.6, "lattice_thermal_diffusivity_mm2_per_s": 1.2, "isochoric_heat_capacity_MJ_per_m3_K": 2.71, "heat_carriers": {"median_free_path_nm": 22, "median_speed_km_per_s": 2.4, "median_lifetime_ps": 8.3, "percent_of_heat_capacity_that_carries_half_the_heat": 0.73}, "frequency_below_which_heat_is_carried_cm-1": {"50%": 53, "90%": 165}, "percent_of_heat_by_frequency_cm-1": {"0 to 50": 47, "50 to 100": 30, "100 to 150": 11, "150 to 200": 3, "200 to 250": 1, "250 to 300": 1, "300 to 350": 1, "over 350": 5}, "percent_of_heat_by_branch": {"1": 25, "2": 25, "3": 16, "4": 4, "5": 4, "6": 3, "7 to 72": 22}, "modes_that_carry_the_most_heat": [{"branch": 2, "at": "q = (0, 0, 1/9)", "equivalent_wavevectors": 2, "frequency_cm-1": 22, "speed_km_per_s": 3.0, "lifetime_ps": 72, "percent_of_heat": 4.2}, {"branch": 1, "at": "q = (1/5, 1/3, 0)", "equivalent_wavevectors": 4, "frequency_cm-1": 30, "speed_km_per_s": 2.5, "lifetime_ps": 46, "percent_of_heat": 3.8}, {"branch": 2, "at": "q = (0, 1/3, 0)", "equivalent_wavevectors": 2, "frequency_cm-1": 29, "speed_km_per_s": 2.8, "lifetime_ps": 34, "percent_of_heat": 2.4}, {"branch": 3, "at": "q = (1/5, 0, 0)", "equivalent_wavevectors": 2, "frequency_cm-1": 34, "speed_km_per_s": 4.7, "lifetime_ps": 17, "percent_of_heat": 2.2}, {"branch": 3, "at": "q = (0, 1/3, 0)", "equivalent_wavevectors": 2, "frequency_cm-1": 45, "speed_km_per_s": 4.4, "lifetime_ps": 13, "percent_of_heat": 2.2}, {"branch": 2, "at": "q = (1/5, 0, −1/9)", "equivalent_wavevectors": 2, "frequency_cm-1": 29, "speed_km_per_s": 2.5, "lifetime_ps": 59, "percent_of_heat": 2.1}, {"branch": 1, "at": "q = (0, 1/3, 0)", "equivalent_wavevectors": 2, "frequency_cm-1": 27, "speed_km_per_s": 2.7, "lifetime_ps": 31, "percent_of_heat": 2.1}, {"branch": 1, "at": "q = (1/5, 0, 0)", "equivalent_wavevectors": 2, "frequency_cm-1": 19, "speed_km_per_s": 2.8, "lifetime_ps": 38, "percent_of_heat": 1.8}], "heat_capacity_weighted_anharmonic_linewidth_percent_of_frequency": 3.3, "cubic_forces_at_classical_thermal_displacements_percent_of_harmonic": 14, "four_phonon_percent_of_heat_carrying_phonons_scattering": 9, "tunnelling_percent_of_conductivity": 15}, "ground_state": {"method": "r²SCAN", "program": "dft", "energy_above_hull_meV_per_atom": 0, "magnetic_order": "none"}, "notes_on_the_results": {"notes": ["The conductivity would be 10% higher without four-phonon scattering, and unchanged in the relaxation-time approximation.", "Our own correction for the longest sound waves, which phono3py's mesh samples poorly, gives 14% of the conductivity.", "A separate calculation of its harmonic spectrum, by frozen waves, found no imaginary mode at its own wavevectors.", "The remaining notes are on the crystal's structure and ground state.", "The crystal's relaxation moved far from the starting structure.", "Learned potentials relaxed some other structures of this formula and put them higher, and DFT didn't calculate them, so one may still be lower."]}, "run_times": {"this_property": ["Drawing of randomly displaced supercells: 3 s on 4 vCPUs (AMD EPYC).", "r²SCAN single point, 68 runs: from 7 s (96 atoms, 4 k-points) to 35 s (72 atoms, 2×2×2 k-mesh) on 16 vCPUs, summing to 16 min.", "r²SCAN single point, 6 runs (72 atoms, 4 k-points): 18 to 21 s each on 4 vCPUs (AMD EPYC), summing to 2.0 min.", "r²SCAN DFPT permittivity and Born charges with their ground state (24 atoms, 36 k-points, 36-point k-mesh for the density and further k-points of its own for the field's response): 11 s on 16 vCPUs (AMD EPYC).", "phono3py and FourPhonon, phonon Boltzmann transport with three-phonon scattering and randomly sampled four-phonon processes, after a fit of force constants to given forces (24 atoms, 270 three-phonon q-points): 10 min on 16 vCPUs (AMD EPYC).", "Together these used 7.2 vCPU-hours."]}}